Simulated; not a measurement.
{"formula": "BaCa7", "space_group": "Fm-3m", "property": "plasma frequency and Fermi velocity", "method": {"name": "r²SCAN", "program": "The DFT code and BoltzTraP2 26.3.1", "known_error": "In our tests on 28 metals, its plasma frequencies missed the measured ones by 13% in the median and were mostly too high, most of all in the magnets Fe and FeSn, at 1.7 and 2.6 times the measured."}, "notes": ["BoltzTraP2 interpolated the bands from 1943 irreducible k-points. The sums over the Fermi surface are at 300 K, without spin–orbit coupling, averaged over magnetic domains. The plasma frequency is Drude's, unscreened. All electrons are taken to have one mean free path λ, which isn't calculated. Correlations that make electrons heavier are left out.", "These are the figures of the magnetic order that is given, and can change much with that order."], "caution": "The crystal's structure or ground state is in some doubt; see the notes after the results.", "structure": {"cell": {"a": 11.376}, "sites": [["Ba", "4a", 0, 0, 0], ["Ca", "4b", 0.5, 0.5, 0.5], ["Ca", "24d", 0, 0.25, 0.25]], "relaxed_in": "r²SCAN", "starting_structure": "a calculated one from the Alexandria database"}, "values": {"plasma_frequency_eV": 1.71, "rms_fermi_velocity_1e5_m_per_s": 2.44, "resistivity_times_mean_free_path_1e-16_ohm_m2": 45.3}, "ground_state": {"method": "r²SCAN", "program": "dft", "energy_above_hull_meV_per_atom": 21, "magnetic_order": "antiferromagnetic"}, "notes_on_the_results": {"notes": ["On their own k-mesh, these sums have 0.86 states per eV and atom at the Fermi level.", "The remaining notes are on the crystal's structure and ground state.", "DFT often gives a metal weak moments that the real one lacks, so this one's may not be real.", "In its magnetic order, a distortion strains the crystal by up to 1.1%, which is averaged out in the structure that is given."]}, "run_times": {"this_property": ["r²SCAN single point with band energies, 13 runs (16 atoms, 196 k-points, spin-polarised): from 68 s (bands at 42 k-points) to 5.5 min (bands at 648 k-points) on 16 vCPUs, summing to 33 min.", "BoltzTraP2, band interpolation and Boltzmann transport, 6 runs (16 atoms, 28 bands): from 3 s (16 irreducible k-points) to 34 s (1,943 irreducible k-points) on 4 vCPUs (AMD EPYC), summing to 55 s.", "Together these used 8.9 vCPU-hours."]}}